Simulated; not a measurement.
{"formula": "Ba7Sr", "space_group": "Fm-3m", "property": "magnetic moments under pressure", "method": {"name": "r²SCAN, from cells of slightly less and more volume with the shape and atoms relaxed, at 0 K", "program": "dft", "known_error": "In our tests of r²SCAN on three strongly magnetic metals, the net moment's fall with pressure was within 12% of the measured one in two of them, but three times too small in YFe₂, and in 29 crystals whose d ln m/d ln V was 1 or more, another meta-GGA found no magnetic order in half, and typically differed by a factor of two in the rest."}, "caution": "The crystal's structure or ground state is in some doubt; see the notes after the results.", "values": {"log_moment_slope_with_log_volume": 0.54, "hydrostatic_bulk_modulus_GPa": 8.4}, "structure": {"cell": {"a": 12.821}, "sites": [["Ba", "4a", 0, 0, 0], ["Ba", "24d", 0, 0.25, 0.25], ["Sr", "4b", 0.5, 0.5, 0.5]], "relaxed_in": "r²SCAN", "starting_structure": "a calculated one from the Alexandria database"}, "ground_state": {"method": "r²SCAN", "program": "dft", "energy_above_hull_meV_per_atom": 40, "magnetic_order": "ferrimagnetic"}, "notes_on_the_results": {"notes": ["With 2% less and more volume (steps of 0.02 in ln V), and the shape and atoms relaxed, in the same magnetic order, the pressure changes by +0.17 and −0.16 GPa, which is a bulk modulus of 8.4 GPa.", "The integral of the spin density's size, which is 0.51 μB per atom, changes by −0.78% when squeezed and by +1.36% when stretched, so d ln m/d ln V is 0.54. The net moment changes by −0.070 and +0.099 μB per formula unit.", "The remaining notes are on the crystal's structure and ground state.", "DFT often gives a metal weak moments that the real one lacks, so this one's may not be real."]}, "run_times": {"this_property": ["r²SCAN relaxation in a fixed cell, 3 runs (8 atoms, 6×6×6 k-mesh, spin-polarised, 1 step): 16 to 18 s each on 16 vCPUs (AMD EPYC), summing to 50 s."]}}